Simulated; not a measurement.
{"material": "amorphous Nd₂O₃ on Si", "family": "amorphous insulators on silicon, germanium and other cubic channels", "design": {"channel": "Si", "host": "Nd", "guest": null, "share": 0.5, "nitrogen": 0}, "what": "one periodic stack of amorphous Nd₂O₃ and Si(001), with two interfaces", "formula": "Nd42O79Si88", "method": "A stack is periodic, with two abrupt interfaces on Si(001), and has no native oxide, interlayer, hydrogen or fixed charge. The insulator has just enough extra anions to take the electrons of the faces' cut bonds. The insulator was melted and quenched between the faces by the learned potential PET-MAD, with every mass set to 25 u, under restraints that keep the channel whole, its back bonds free of anions, the anions apart and the film unpolarised. Then r²SCAN relaxed it for up to about eight steps at one k-point, with the channel's inner planes held, and lined up the two sides by the potentials at their atoms. The insulator's edges are medians over 6 cells of the glass alone, which PET-MAD quenched and r²SCAN relaxed. They are from PBE0 with 1/ε∞ of exact exchange, in one snapshot of PET-MAD's zero-point and 300 K vibrations. The channel's edges are HSE06's at r²SCAN's lattice, with the valence edge raised as spin–orbit coupling raises r²SCAN's. The code is our DFT code, but for the channel's lattice and spin–orbit shift and the glass's ε∞, which are VASP's.", "check_against_measurements": {"summary": "This method failed its check, against internal photoemission from one group on 12 channels and photoemission from seven groups on silicon. Between channels, a change in the insulator's conduction edge over the channel's valence edge was 0.68 eV off (root mean square), where 0.5 was allowed and predicting no change gives 0.70. A change of insulator was 0.69 eV off for electrons, against 0.64, and 0.87 for holes, against 0.92. Without silica, both were about twice as far off as predicting no change. Against internal photoemission, the conduction edges of insulators other than silica lay 0.5 eV too low on silicon, on average, and 0.5 eV too high on germanium. Barriers for holes were 0.7 eV too high on average, and Al₂O₃'s and HfO₂'s on silicon 0.9 to 2.3 eV too high. Nine of the alloy channels weren't compared, SiGe among them. The channel's gap, which the barrier for electrons subtracts, is unchecked, as are the density, the permittivity and the bonds.", "properties": {}}, "known_limit": "Where our DFT code holds a lanthanide's 4f shell in the core, it uses pslibrary's PAW files with an added f projector. That projector was set by agreement with VASP, so a repeat in VASP isn't wholly independent.", "caveats": ["The potential feels no long-range field, and it sets where the ions near the interface end up, and so the interface's dipole. Melting eight pairs again in r²SCAN moved their mean barriers by up to 0.7 eV, and the standard errors leave that out.", "A stack has a gap if r²SCAN gives it over 0.3 eV at its one k-point. The others are averaged in, and the mean is unsound if they are the majority.", "The learned potential treated Nd as La. DFT has Nd with its 4f shell in the core, so the edges leave out any 4f levels.", "By our own rule, a cell is partly crystallised if its cations' strongest Bragg peak is over half a perfect crystal's. Glassy ones have 0.15 to 0.4 of it, and some lie between.", "The hybrid's gaps of these glasses can miss those of real films by about 2 eV either way. Silica's is 9.9 eV against a measured 8.9 (Afanas'ev and Stesmans, 2000)."], "this_stack": {"electron_barrier_ev": 1.749, "hole_barrier_ev": 2.087, "r2scan_gap_at_one_k_point_ev": 1.254}, "mean_of_all_stacks": {"electron_barrier_ev": 1.434, "hole_barrier_ev": 2.401, "percent_with_a_gap": 100.0}, "partly_crystallised": false, "strongest_bragg_peak_of_the_cations": 0.356, "mean_atom_of_the_channel_faces": {"bonds_to_insulator_anions": 2.0, "bonds_to_insulator_cations": 0.0, "bonds_along_the_face": 0.0, "share_with_under_four_bonds": 0.0}, "largest_force_left_ev_angstrom": 0.1, "quench_ps": 13.8, "structure_from_learned_potential": {"lattice_angstrom": [[10.88, 0.0, 0.0], [0.0, 10.88, 0.0], [0.0, 0.0, 32.847]], "sites_fractional": [["Si", 0.008, 0.0215, 0.414], ["Si", 0.2245, 0.2264, 0.4171], ["Si", 0.9685, 0.4911, 0.413], ["Si", 0.2668, 0.7699, 0.4179], ["Si", 0.4736, 0.9805, 0.4152], ["Si", 0.7728, 0.2684, 0.4086], ["Si", 0.5051, 0.5257, 0.4103], ["Si", 0.7168, 0.734, 0.4155], ["Si", 0.123, 0.3789, 0.3762], ["Si", 0.3659, 0.1223, 0.3741], ["Si", 0.1225, 0.8759, 0.376], ["Si", 0.367, 0.6344, 0.3711], ["Si", 0.6183, 0.3759, 0.3728], ["Si", 0.8777, 0.1263, 0.3692], ["Si", 0.6177, 0.8776, 0.3734], ["Si", 0.8634, 0.6312, 0.3728], ["Si", 0.0043, 0.2545, 0.3308], ["Si", 0.2456, 0.997, 0.3317], ["Si", 0.9989, 0.7512, 0.3329], ["Si", 0.2476, 0.4992, 0.3322], ["Si", 0.4951, 0.2466, 0.3323], ["Si", 0.7475, 0.9982, 0.3315], ["Si", 0.4993, 0.7517, 0.3304], ["Si", 0.7467, 0.4997, 0.331], ["Si", 0.125, 0.125, 0.2898], ["Si", 0.375, 0.375, 0.2898], ["Si", 0.125, 0.625, 0.2898], ["Si", 0.375, 0.875, 0.2898], ["Si", 0.625, 0.125, 0.2898], ["Si", 0.875, 0.375, 0.2898], ["Si", 0.625, 0.625, 0.2898], ["Si", 0.875, 0.875, 0.2898], ["Si", 0.0, 0.0, 0.2484], ["Si", 0.25, 0.25, 0.2484], ["Si", 0.0, 0.5, 0.2484], ["Si", 0.25, 0.75, 0.2484], ["Si", 0.5, 0.0, 0.2484], ["Si", 0.75, 0.25, 0.2484], ["Si", 0.5, 0.5, 0.2484], ["Si", 0.75, 0.75, 0.2484], ["Si", 0.125, 0.375, 0.207], ["Si", 0.375, 0.125, 0.207], ["Si", 0.125, 0.875, 0.207], ["Si", 0.375, 0.625, 0.207], ["Si", 0.625, 0.375, 0.207], ["Si", 0.875, 0.125, 0.207], ["Si", 0.625, 0.875, 0.207], ["Si", 0.875, 0.625, 0.207], ["Si", 0.0, 0.25, 0.1656], ["Si", 0.25, 0.0, 0.1656], ["Si", 0.0, 0.75, 0.1656], ["Si", 0.25, 0.5, 0.1656], ["Si", 0.5, 0.25, 0.1656], ["Si", 0.75, 0.0, 0.1656], ["Si", 0.5, 0.75, 0.1656], ["Si", 0.75, 0.5, 0.1656], ["Si", 0.125, 0.125, 0.1242], ["Si", 0.375, 0.375, 0.1242], ["Si", 0.125, 0.625, 0.1242], ["Si", 0.375, 0.875, 0.1242], ["Si", 0.625, 0.125, 0.1242], ["Si", 0.875, 0.375, 0.1242], ["Si", 0.625, 0.625, 0.1242], ["Si", 0.875, 0.875, 0.1242], ["Si", 0.0017, 0.9986, 0.0807], ["Si", 0.2536, 0.2483, 0.0811], ["Si", 0.0047, 0.4981, 0.0819], ["Si", 0.2521, 0.7483, 0.082], ["Si", 0.5052, 0.9949, 0.0833], ["Si", 0.7551, 0.246, 0.0821], ["Si", 0.5045, 0.4957, 0.081], ["Si", 0.7538, 0.7475, 0.0811], ["Si", 0.1325, 0.3761, 0.0385], ["Si", 0.3847, 0.1202, 0.0416], ["Si", 0.1293, 0.874, 0.039], ["Si", 0.3807, 0.6238, 0.0399], ["Si", 0.6343, 0.3699, 0.0392], ["Si", 0.8788, 0.1233, 0.0379], ["Si", 0.6318, 0.8755, 0.0395], ["Si", 0.8836, 0.6246, 0.0392], ["Si", 0.9914, 0.2657, 0.9974], ["Si", 0.2794, 0.9791, 0.0001], ["Si", 0.0237, 0.7334, 0.9961], ["Si", 0.2386, 0.5241, 0.9967], ["Si", 0.5272, 0.2217, 0.9994], ["Si", 0.7357, 0.0157, 0.9957], ["Si", 0.4917, 0.7647, 0.9991], ["Si", 0.7835, 0.4759, 0.9988], ["O", 0.1633, 0.6161, 0.8319], ["O", 0.1075, 0.9018, 0.5196], ["O", 0.3471, 0.5788, 0.5295], ["Nd", 0.5326, 0.1883, 0.6605], ["Nd", 0.259, 0.2634, 0.9243], ["Nd", 0.1345, 0.4405, 0.7073], ["O", 0.0616, 0.3533, 0.5192], ["O", 0.9477, 0.5228, 0.7311], ["Nd", 0.5822, 0.7179, 0.8192], ["O", 0.9993, 0.5483, 0.4572], ["O", 0.4771, 0.7995, 0.6489], ["O", 0.8825, 0.1404, 0.5254], ["Nd", 0.6267, 0.8095, 0.5976], ["Nd", 0.2904, 0.4326, 0.8233], ["O", 0.1817, 0.0699, 0.6923], ["O", 0.9134, 0.1481, 0.8823], ["O", 0.7328, 0.2137, 0.4528], ["Nd", 0.2767, 0.8787, 0.6654], ["O", 0.4122, 0.8642, 0.8368], ["O", 0.1283, 0.6252, 0.9843], ["O", 0.1961, 0.8181, 0.8927], ["O", 0.6031, 0.4239, 0.6576], ["O", 0.9244, 0.5976, 0.8843], ["O", 0.2874, 0.4887, 0.9512], ["Nd", 0.0987, 0.1152, 0.5122], ["O", 0.8146, 0.8691, 0.5471], ["O", 0.9809, 0.778, 0.9509], ["Nd", 0.3948, 0.8717, 0.9107], ["Nd", 0.0561, 0.1733, 0.8231], ["Nd", 0.9716, 0.8185, 0.6149], ["O", 0.0113, 0.2914, 0.6775], ["O", 0.9391, 0.9749, 0.4547], ["O", 0.8452, 0.386, 0.831], ["Nd", 0.5118, 0.5067, 0.7315], ["O", 0.8724, 0.3754, 0.424], ["O", 0.0705, 0.6369, 0.5399], ["Nd", 0.8582, 0.8994, 0.8072], ["Nd", 0.818, 0.128, 0.5984], ["Nd", 0.8994, 0.7314, 0.7149], ["O", 0.2419, 0.0262, 0.9548], ["O", 0.4569, 0.2835, 0.9616], ["O", 0.4288, 0.273, 0.7916], ["Nd", 0.5311, 0.4687, 0.9283], ["Nd", 0.381, 0.4825, 0.6344], ["Nd", 0.6959, 0.0905, 0.8962], ["O", 0.2326, 0.0489, 0.7919], ["O", 0.7714, 0.8175, 0.6528], ["O", 0.7864, 0.9278, 0.7373], ["O", 0.1135, 0.1253, 0.4303], ["O", 0.8871, 0.3717, 0.9827], ["O", 0.3749, 0.8723, 0.4295], ["O", 0.6382, 0.1391, 0.8257], ["O", 0.014, 0.7814, 0.7755], ["Nd", 0.7674, 0.7236, 0.9168], ["Nd", 0.6301, 0.404, 0.5811], ["O", 0.3823, 0.8692, 0.988], ["O", 0.7867, 0.6928, 0.798], ["Nd", 0.6086, 0.8678, 0.7013], ["O", 0.5929, 0.6066, 0.5726], ["O", 0.605, 0.1724, 0.5274], ["O", 0.6235, 0.0446, 0.6088], ["O", 0.8376, 0.3497, 0.58], ["Nd", 0.1936, 0.1919, 0.6309], ["Nd", 0.8948, 0.363, 0.8999], ["O", 0.7543, 0.7838, 0.4603], ["Nd", 0.7357, 0.0062, 0.4944], ["Nd", 0.311, 0.1733, 0.7408], ["Nd", 0.0517, 0.9956, 0.9145], ["Nd", 0.9702, 0.0645, 0.7007], ["O", 0.6803, 0.359, 0.7458], ["O", 0.1704, 0.3349, 0.7691], ["O", 0.6176, 0.5908, 0.8758], ["O", 0.6112, 0.6263, 0.4262], ["O", 0.2386, 0.1367, 0.5599], ["O", 0.478, 0.5332, 0.8002], ["Nd", 0.8112, 0.3895, 0.6888], ["Nd", 0.124, 0.6149, 0.9034], ["O", 0.6447, 0.4323, 0.5071], ["Nd", 0.8547, 0.3422, 0.5041], ["O", 0.7203, 0.864, 0.8663], ["O", 0.1918, 0.8037, 0.6092], ["O", 0.6326, 0.123, 0.9811], ["Nd", 0.2011, 0.49, 0.488], ["O", 0.0295, 0.9547, 0.8443], ["O", 0.4139, 0.3633, 0.8768], ["O", 0.4413, 0.4807, 0.4525], ["O", 0.4573, 0.2918, 0.5982], ["O", 0.1886, 0.4182, 0.6232], ["O", 0.1241, 0.385, 0.8779], ["O", 0.474, 0.8547, 0.5433], ["O", 0.9908, 0.0495, 0.6225], ["Nd", 0.7005, 0.1474, 0.7584], ["O", 0.9478, 0.6073, 0.6386], ["O", 0.0477, 0.2173, 0.9546], ["O", 0.5849, 0.6978, 0.7397], ["O", 0.5352, 0.7224, 0.9535], ["O", 0.7637, 0.1817, 0.6766], ["Nd", 0.1901, 0.837, 0.8174], ["O", 0.9178, 0.1139, 0.7717], ["Nd", 0.2623, 0.7787, 0.5447], ["Nd", 0.5237, 0.2712, 0.4737], ["Nd", 0.9456, 0.5621, 0.8083], ["O", 0.3625, 0.0529, 0.6332], ["O", 0.6808, 0.3169, 0.8978], ["Nd", 0.4105, 0.0971, 0.8359], ["Nd", 0.4443, 0.0751, 0.5668], ["O", 0.7349, 0.5301, 0.9557], ["O", 0.3457, 0.299, 0.6809], ["O", 0.0371, 0.8524, 0.6815], ["O", 0.7836, 0.9591, 0.9528], ["O", 0.2163, 0.7077, 0.4592], ["O", 0.5348, 0.0464, 0.4542], ["Nd", 0.6234, 0.3733, 0.8312], ["Nd", 0.0191, 0.484, 0.5898], ["O", 0.3233, 0.5561, 0.6955], ["Nd", 0.5388, 0.6291, 0.5058], ["Nd", 0.9657, 0.7677, 0.4951], ["O", 0.2815, 0.2696, 0.4606], ["O", 0.4861, 0.0496, 0.8992], ["O", 0.213, 0.1229, 0.875], ["O", 0.5174, 0.0677, 0.7218]]}, "structure_after_r2scan": {"lattice_angstrom": [[10.88, 0.0, 0.0], [0.0, 10.88, 0.0], [0.0, 0.0, 32.847]], "sites_fractional": [["Si", 0.0085, 0.0223, 0.4147], ["Si", 0.226, 0.2238, 0.4186], ["Si", 0.9725, 0.4892, 0.4139], ["Si", 0.2679, 0.7715, 0.4193], ["Si", 0.4757, 0.9785, 0.417], ["Si", 0.7753, 0.2729, 0.4115], ["Si", 0.5093, 0.5228, 0.4136], ["Si", 0.7198, 0.7302, 0.4201], ["Si", 0.1248, 0.3767, 0.3768], ["Si", 0.3684, 0.1211, 0.3754], ["Si", 0.1233, 0.8763, 0.3766], ["Si", 0.3705, 0.6326, 0.3736], ["Si", 0.6216, 0.3775, 0.3742], ["Si", 0.8767, 0.1291, 0.3709], ["Si", 0.6207, 0.874, 0.376], ["Si", 0.8635, 0.6292, 0.3745], ["Si", 0.0039, 0.2538, 0.3312], ["Si", 0.2468, 0.9977, 0.332], ["Si", 0.9985, 0.7506, 0.3334], ["Si", 0.2495, 0.4999, 0.3329], ["Si", 0.4965, 0.2475, 0.3331], ["Si", 0.7475, 0.998, 0.3326], ["Si", 0.5006, 0.7512, 0.3315], ["Si", 0.7476, 0.5004, 0.3313], ["Si", 0.125, 0.125, 0.2898], ["Si", 0.375, 0.375, 0.2898], ["Si", 0.125, 0.625, 0.2898], ["Si", 0.375, 0.875, 0.2898], ["Si", 0.625, 0.125, 0.2898], ["Si", 0.875, 0.375, 0.2898], ["Si", 0.625, 0.625, 0.2898], ["Si", 0.875, 0.875, 0.2898], ["Si", 0.0, 0.0, 0.2484], ["Si", 0.25, 0.25, 0.2484], ["Si", 0.0, 0.5, 0.2484], ["Si", 0.25, 0.75, 0.2484], ["Si", 0.5, 0.0, 0.2484], ["Si", 0.75, 0.25, 0.2484], ["Si", 0.5, 0.5, 0.2484], ["Si", 0.75, 0.75, 0.2484], ["Si", 0.125, 0.375, 0.207], ["Si", 0.375, 0.125, 0.207], ["Si", 0.125, 0.875, 0.207], ["Si", 0.375, 0.625, 0.207], ["Si", 0.625, 0.375, 0.207], ["Si", 0.875, 0.125, 0.207], ["Si", 0.625, 0.875, 0.207], ["Si", 0.875, 0.625, 0.207], ["Si", 0.0, 0.25, 0.1656], ["Si", 0.25, 0.0, 0.1656], ["Si", 0.0, 0.75, 0.1656], ["Si", 0.25, 0.5, 0.1656], ["Si", 0.5, 0.25, 0.1656], ["Si", 0.75, 0.0, 0.1656], ["Si", 0.5, 0.75, 0.1656], ["Si", 0.75, 0.5, 0.1656], ["Si", 0.125, 0.125, 0.1242], ["Si", 0.375, 0.375, 0.1242], ["Si", 0.125, 0.625, 0.1242], ["Si", 0.375, 0.875, 0.1242], ["Si", 0.625, 0.125, 0.1242], ["Si", 0.875, 0.375, 0.1242], ["Si", 0.625, 0.625, 0.1242], ["Si", 0.875, 0.875, 0.1242], ["Si", 0.0002, 0.9997, 0.0809], ["Si", 0.2512, 0.25, 0.0816], ["Si", 0.0035, 0.4992, 0.0822], ["Si", 0.251, 0.7485, 0.0816], ["Si", 0.5046, 0.9946, 0.0829], ["Si", 0.7538, 0.2473, 0.0825], ["Si", 0.5027, 0.4971, 0.081], ["Si", 0.7526, 0.7483, 0.081], ["Si", 0.1302, 0.3783, 0.0388], ["Si", 0.3785, 0.1196, 0.0427], ["Si", 0.1238, 0.8725, 0.0389], ["Si", 0.3792, 0.6242, 0.039], ["Si", 0.6307, 0.3697, 0.04], ["Si", 0.8783, 0.1272, 0.0384], ["Si", 0.6324, 0.8763, 0.0385], ["Si", 0.8807, 0.6235, 0.0394], ["Si", 0.9888, 0.2709, 0.9971], ["Si", 0.2729, 0.9795, 0.0005], ["Si", 0.0178, 0.7316, 0.9951], ["Si", 0.2347, 0.5244, 0.996], ["Si", 0.5201, 0.2216, 0.0011], ["Si", 0.7357, 0.0227, 0.9957], ["Si", 0.4883, 0.7679, 0.9983], ["Si", 0.7781, 0.476, 0.9992], ["O", 0.1662, 0.6026, 0.832], ["O", 0.1208, 0.91, 0.514], ["O", 0.3342, 0.5789, 0.5289], ["Nd", 0.5328, 0.176, 0.6636], ["Nd", 0.2565, 0.258, 0.9228], ["Nd", 0.1265, 0.4179, 0.7122], ["O", 0.0603, 0.3669, 0.5194], ["O", 0.9444, 0.511, 0.7324], ["Nd", 0.5726, 0.7038, 0.8202], ["O", 0.0154, 0.5534, 0.456], ["O", 0.4658, 0.8012, 0.654], ["O", 0.892, 0.1401, 0.5241], ["Nd", 0.6099, 0.8182, 0.6021], ["Nd", 0.2896, 0.4151, 0.8236], ["O", 0.1712, 0.0596, 0.6943], ["O", 0.9195, 0.1396, 0.8802], ["O", 0.7313, 0.2177, 0.4556], ["Nd", 0.2654, 0.8816, 0.6636], ["O", 0.4089, 0.8503, 0.8398], ["O", 0.1252, 0.6263, 0.9835], ["O", 0.1909, 0.8072, 0.8936], ["O", 0.6102, 0.4182, 0.6653], ["O", 0.9259, 0.5794, 0.8858], ["O", 0.2799, 0.4842, 0.9507], ["Nd", 0.105, 0.1196, 0.5123], ["O", 0.7905, 0.9138, 0.5588], ["O", 0.9686, 0.7763, 0.951], ["Nd", 0.3879, 0.8692, 0.9121], ["Nd", 0.0549, 0.1507, 0.8205], ["Nd", 0.9664, 0.8151, 0.6113], ["O", 0.0024, 0.2715, 0.684], ["O", 0.937, 0.9712, 0.4543], ["O", 0.8465, 0.3768, 0.8298], ["Nd", 0.5103, 0.5004, 0.7347], ["O", 0.8755, 0.3779, 0.4291], ["O", 0.0335, 0.6665, 0.5463], ["Nd", 0.8609, 0.8782, 0.8047], ["Nd", 0.8048, 0.1064, 0.5918], ["Nd", 0.9037, 0.7207, 0.7092], ["O", 0.2335, 0.0241, 0.9552], ["O", 0.4465, 0.2828, 0.9639], ["O", 0.4182, 0.2555, 0.793], ["Nd", 0.5378, 0.4474, 0.9252], ["Nd", 0.3656, 0.4486, 0.6406], ["Nd", 0.6961, 0.0753, 0.8927], ["O", 0.2345, 0.0288, 0.7923], ["O", 0.7567, 0.805, 0.655], ["O", 0.7886, 0.9045, 0.7367], ["O", 0.1143, 0.1243, 0.4325], ["O", 0.883, 0.3748, 0.9821], ["O", 0.3751, 0.8729, 0.4327], ["O", 0.631, 0.1336, 0.826], ["O", 0.0118, 0.7592, 0.7758], ["Nd", 0.7678, 0.704, 0.9104], ["Nd", 0.6437, 0.4235, 0.5919], ["O", 0.3777, 0.8723, 0.9895], ["O", 0.78, 0.6776, 0.8053], ["Nd", 0.6029, 0.8555, 0.7046], ["O", 0.5963, 0.6171, 0.5745], ["O", 0.6152, 0.1497, 0.5298], ["O", 0.6114, 0.0434, 0.6149], ["O", 0.8394, 0.3533, 0.5808], ["Nd", 0.1733, 0.1787, 0.6337], ["Nd", 0.8977, 0.3481, 0.8961], ["O", 0.7679, 0.7783, 0.4643], ["Nd", 0.7425, 0.0037, 0.4943], ["Nd", 0.3071, 0.1552, 0.742], ["Nd", 0.0505, 0.9873, 0.9118], ["Nd", 0.9565, 0.0501, 0.6999], ["O", 0.6735, 0.3436, 0.7531], ["O", 0.1649, 0.3122, 0.7718], ["O", 0.6168, 0.5826, 0.8767], ["O", 0.6108, 0.6257, 0.4329], ["O", 0.2335, 0.1441, 0.5629], ["O", 0.4773, 0.5149, 0.803], ["Nd", 0.8058, 0.3688, 0.6975], ["Nd", 0.1259, 0.6, 0.9018], ["O", 0.6379, 0.421, 0.5151], ["Nd", 0.8516, 0.3374, 0.5087], ["O", 0.7258, 0.8649, 0.8657], ["O", 0.1822, 0.8111, 0.6068], ["O", 0.6259, 0.1242, 0.9842], ["Nd", 0.2079, 0.4781, 0.4849], ["O", 0.027, 0.9398, 0.8433], ["O", 0.4104, 0.3488, 0.8773], ["O", 0.445, 0.4686, 0.455], ["O", 0.4785, 0.2963, 0.6015], ["O", 0.1703, 0.4041, 0.6267], ["O", 0.129, 0.3799, 0.8792], ["O", 0.4522, 0.8707, 0.5513], ["O", 0.9776, 0.0477, 0.6234], ["Nd", 0.6962, 0.1292, 0.7592], ["O", 0.9447, 0.6129, 0.6387], ["O", 0.0493, 0.2236, 0.955], ["O", 0.5687, 0.6948, 0.7459], ["O", 0.5251, 0.7313, 0.9518], ["O", 0.7514, 0.1666, 0.687], ["Nd", 0.1878, 0.8228, 0.8199], ["O", 0.9091, 0.0949, 0.7718], ["Nd", 0.26, 0.7831, 0.5452], ["Nd", 0.5321, 0.2602, 0.4791], ["Nd", 0.9447, 0.5552, 0.8077], ["O", 0.3539, 0.0547, 0.6347], ["O", 0.6828, 0.307, 0.8983], ["Nd", 0.406, 0.084, 0.8371], ["Nd", 0.4387, 0.082, 0.571], ["O", 0.7203, 0.5347, 0.9583], ["O", 0.3367, 0.2788, 0.6808], ["O", 0.0335, 0.8459, 0.6789], ["O", 0.7895, 0.9771, 0.9526], ["O", 0.2113, 0.7091, 0.4603], ["O", 0.5397, 0.0436, 0.4558], ["Nd", 0.6242, 0.3571, 0.8294], ["Nd", 0.0161, 0.4902, 0.5899], ["O", 0.3211, 0.5246, 0.7033], ["Nd", 0.5337, 0.6056, 0.5097], ["Nd", 0.9962, 0.7639, 0.4859], ["O", 0.2798, 0.2664, 0.4632], ["O", 0.487, 0.0426, 0.9002], ["O", 0.2122, 0.1113, 0.8746], ["O", 0.512, 0.0538, 0.7239]]}, "definitions": "The barrier for holes is the channel's valence edge less the insulator's, and that for electrons is the insulator's conduction edge less the channel's. By our own rule, the glass's valence edge passes over one filled level for every 20 anions, which in oxides usually puts it 0.2 to 0.7 eV under the highest, and with nitrogen can put it further. Its conduction edge passes over up to as many empty levels that are spread over fewer than ten atoms.", "run_times": ["r²SCAN and HSE06 on the channel's crystal in our DFT code (8 atoms): 26 s on 16 vCPUs (Intel Xeon).", "melt, quench and vibrations of the glass with PET-MAD, 6 runs (95 atoms): 1,860 to 2,078 s each on 4 vCPUs (AMD EPYC).", "r²SCAN relaxation of the glass in our DFT code, 6 runs (95 atoms): 143 to 691 s each on 16 vCPUs (AMD EPYC, Intel Xeon).", "levels of the glass in our DFT code, once with HSE06 and twice with dielectric-dependent PBE0, 6 runs (95 atoms): 255 to 420 s each on 16 vCPUs (AMD EPYC, Intel Xeon).", "melt and quench of the insulator on the channel with PET-MAD, 10 runs (209 atoms): 491 to 1,402 s each on 16 vCPUs (AMD EPYC, Intel Xeon).", "r²SCAN relaxation of the stack in our DFT code, 10 runs (209 atoms): 142 to 438 s each on 16 vCPUs (AMD EPYC, Intel Xeon)."]}